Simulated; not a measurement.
{"formula": "SrCaAg2Bi2", "space_group": "P-3m1", "property": "relaxed structure and formation energy", "method": {"name": "r²SCAN+rVV10", "program": "dft"}, "notes": ["A learned potential took the relaxation's first steps, and DFT finished it. No distortion of lower symmetry was looked for, except any that an order of spins or orbitals brings, so the crystal may be unstable against one.", "The values with spin–orbit coupling rest on a further run, with no atom moved. All the others leave it out. In our tests on four compounds of Pb, formation energies lay 0.12 eV per atom below measured enthalpies on average without the coupling, and 0.03 below with it.", "The hull is built from a list of measured and predicted phases of these elements, in the same method. Most of those were relaxed by a learned potential and then loosely by DFT, which in a few left the potential's cell as it was.", "In our tests the cohesive energies of 22 transition metals missed by 0.4 eV per atom on average, and a compound carries its elements' errors in proportion.", "Without spin–orbit coupling, which lowers free atoms of Tl, Pb, Bi and Po, the cohesive energy is too high.", "The formation energy is relative to fcc Sr (ferromagnetic in r²SCAN+rVV10, unlike the real metal; the moments lower that metal by about 8 meV per Sr atom), fcc Ca, fcc Ag and rhombohedral Bi.", "Our list of phases has no other structure of this formula, so none was compared."], "caution": "Some of these results are doubtful; see the notes after them.", "values": {"formation_energy_eV_per_atom": -0.666, "energy_above_hull_meV_per_atom": 15, "cohesive_energy_eV_per_atom": 3.26, "band_gap_eV": 0.0, "states_at_fermi_level_per_eV_per_atom": 0.02, "unenhanced_sommerfeld_coefficient_mJ_per_K2_per_mol_of_atoms": 0.06, "density_g_per_cm3": 7.55, "volume_Å3_per_atom": 27.92, "magnetic_order": "none", "formation_energy_with_spin_orbit_eV_per_atom": -0.645, "band_gap_with_spin_orbit_eV": 0.0, "states_at_fermi_level_with_spin_orbit_per_eV_per_atom": 0.05, "dimensions_of_bonding": 3, "is_polar": false, "nearest_neighbours_Å": {"Ag–Bi": 2.82, "Ca–Ag": 3.26, "Sr–Bi": 3.49}, "neighbours": {"Sr": "6 Bi at 3.49 Å and 6 Ag at 3.71 Å", "Ca": "6 Ag at 3.26 Å and 6 Bi at 3.46 Å", "Ag": "3 Bi at 2.82 Å, 3 Ca at 3.26 Å and 3 Sr at 3.71 Å", "Bi": "3 Ag at 2.82 Å, 3 Ca at 3.46 Å and 3 Sr at 3.49 Å"}, "lowest_mixture_of_other_formulas": [{"formula": "CaAgBi", "space_group": "P6_3mc", "share_of_atoms": 0.5, "formation_energy_eV_per_atom": -0.65, "structure_is_from": "the Materials Project"}, {"formula": "SrAgBi", "space_group": "P6_3/mmc", "share_of_atoms": 0.5, "formation_energy_eV_per_atom": -0.714, "structure_is_from": "the Materials Project"}], "energy_above_that_mixture_meV_per_atom": 15}, "structure": {"cell": {"a": 4.848, "c": 8.229}, "sites": [["Sr", "1a", 0, 0, 0], ["Ca", "1b", 0, 0, 0.5], ["Ag", "2d", "1/3", "2/3", 0.2961], ["Bi", "2d", "1/3", "2/3", 0.7469]], "relaxed_in": "r²SCAN+rVV10", "before_relaxation": {"source": "a calculated one from the Alexandria database", "space_group": "P-3m1", "cell": {"a": 4.92, "c": 8.333}, "sites": [["Sr", "1a", 0, 0, 0], ["Ca", "1b", 0, 0, 0.5], ["Ag", "2d", "1/3", "2/3", 0.2997], ["Bi", "2d", "1/3", "2/3", 0.7483]]}}, "notes_on_the_results": {"notes": ["The states at the Fermi level are averaged over about 0.1 eV. Its bands overlap so little that this average may be what gives it most of them, so they and the Sommerfeld coefficient are only rough.", "No lower state came from starting with parallel spins.", "It has no gap, as the valence and conduction bands overlap, by at least 0.14 eV.", "With spin–orbit coupling it has no gap, as the valence and conduction bands overlap by at least 0.03 eV. Without it there is none, as they overlap by at least 0.14 eV. The two overlaps come from different k-points, so a change in them needn't all be the coupling's.", "Its bands, in r²SCAN+rVV10, touch or overlap only slightly, and that functional can close a real gap."], "on_the_method": {"known_error": "On compounds with a large volume per atom in our tests, it missed measured formation enthalpies by 0.06 eV per atom and volumes by 1.7% on average. Its competing phases and elements may have used any of our builds. Put on one zero, their energies agreed within 0.13 meV per atom in nine of ten, but about one magnetic run in fifty ended in another state."}}, "run_times": {"relaxation_and_ground_state": ["The learned potential PET-MAD, first guess at the structure, which DFT may not use (6 atoms): 12 s on 4 vCPUs (AMD EPYC).", "r²SCAN+rVV10 single point, 5 runs (6 atoms): from 6 s (243 k-points, light settings) to 14 s (600 k-points) on 4 vCPUs (AMD EPYC), summing to 48 s.", "r²SCAN+rVV10 relaxation (6 atoms, 288 k-points, 5 steps): 9 s on 16 vCPUs (AMD EPYC).", "r²SCAN+rVV10 single point with band energies, 2 runs (6 atoms, 320 k-points): 11 s (bands at 161 k-points) and 11 s (bands at 541 k-points) on 16 vCPUs (AMD EPYC).", "r²SCAN+rVV10 single point with band energies (6 atoms, 320 k-points, bands at 21 k-points): 8 s on 4 vCPUs (AMD EPYC).", "r²SCAN+rVV10 single point with density of states (6 atoms, 144 k-points, 1,152-point k-mesh for the density of states): 8 s on 4 vCPUs (AMD EPYC).", "r²SCAN+rVV10+SOC single point with density of states (6 atoms, 144 k-points, 1,152-point k-mesh for the density of states): 18 s on 16 vCPUs (AMD EPYC).", "r²SCAN+rVV10+SOC single point with band energies (6 atoms, 144 k-points, bands at 9 k-points): 8 s on 16 vCPUs (AMD EPYC).", "Together these used 20 vCPU-minutes."]}}